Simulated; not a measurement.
{"formula": "CuPt2S4", "space_group": "P2/m", "property": "surface energy and band edges", "of": {"face": "(0 0 1)", "terminations": ["Pt, with Cu at 0.83 Å, S at 1.48 Å and 2 S at 1.56 Å beneath it as cut", "Cu, with S at 0.66 Å beneath it as cut"]}, "method": {"name": "r²SCAN on a slab", "program": "dft"}, "notes": ["The cut breaks 6.9 Pt–S (2.33 to 2.92 Å) and 4.6 Cu–S (2.37 Å) bonds per nm², for the two new faces together.", "The slab's two sides differ, so its energy and stress are their means, and any pair of numbers is in the order of the terminations.", "The slab is bare and stoichiometric. A learned potential (PET-OMat) chose its cut.", "The values leave out spin–orbit coupling.", "The remaining notes are on the crystal's structure and ground state.", "r²SCAN puts Cu's and Ag's filled d levels too high, so such a compound's gap is typically 0.6 to 1.1 eV too narrow, and can close."], "caution": "Some of these results are doubtful; see the notes after them.", "values": {"mean_surface_energy_J_per_m2": null, "ionisation_energy_eV": null, "electron_affinity_eV": null}, "structure": {"cell": {"a": 6.23, "b": 6.931, "c": 6.417, "beta": 115.22}, "sites": [["Cu", "2m", 0.1612, 0, 0.3577], ["Pt", "1b", 0, 0.5, 0], ["Pt", "1h", 0.5, 0.5, 0.5], ["Pt", "2j", 0.5, 0.2484, 0], ["S", "2m", 0.2468, 0, 0.755], ["S", "2n", 0.2366, 0.5, 0.783], ["S", "4o", 0.2834, 0.2676, 0.2308]], "relaxed_in": "r²SCAN", "starting_structure": "a calculated one from the Materials Project", "slab": {"atoms": 42, "thickness_A": 17.4, "surface_cell": {"a": 6.23, "b": 6.93, "gamma": 90.0}}}, "ground_state": {"method": "r²SCAN", "program": "dft", "energy_above_hull_meV_per_atom": 0, "magnetic_order": "none"}, "notes_on_the_results": {"notes": ["As cut, the slab seems to have an electric field inside, from a polar cut or from charge that passes between its sides, and it wasn't relaxed. Another termination of this face needn't have one. Such a field tilts a slab's levels, and makes its energy depend on its thickness. So its figures are unreliable, and none is given as a value."], "on_the_method": {"known_error": "None applies, since it gives no value."}}, "run_times": {"this_property": ["The learned potential PET-OMat, first guess at the structure, which DFT may not use (14 atoms): 11 s on 4 vCPUs (AMD EPYC).", "The learned potential PET-OMat, screening and relaxations of candidate slabs, 3 runs (at most 128 atoms): from 86 s (1 face) to 8.1 min (15 faces) on 16 vCPUs, summing to 11 min.", "r²SCAN single point, 17 runs: from 11 s (14 atoms, 175 k-points) to 2.3 min (42 atoms, 64 k-points, cell with vacuum) on 16 vCPUs, summing to 15 min.", "r²SCAN single point, 6 runs: from 14 s (14 atoms, 5×5×5 k-mesh) to 2.7 min (56 atoms, 15 k-points, cell with vacuum) on 4 vCPUs, summing to 5.1 min.", "r²SCAN single point (14 atoms, 832 k-points): 4 s on one H100 GPU.", "r²SCAN relaxation in a fixed cell, 8 runs (cell with vacuum): from 29 s (28 atoms, 16 k-points, 5 steps) to 2.0 min (42 atoms, 36 k-points, 8 steps) on 16 vCPUs, summing to 8.3 min.", "r²SCAN single point with band energies, 2 runs (cell with vacuum): 1.8 min (42 atoms, 64 k-points, bands at 16 k-points) and 1.9 min (84 atoms, 15 k-points, bands at 14 k-points) on 16 vCPUs (AMD EPYC).", "r²SCAN single point with band energies, 2 runs (14 atoms, bands at 1 k-point): 19 s (90 k-points) and 20 s (72 k-points) on 4 vCPUs (AMD EPYC).", "HSE06 single point with band energies (14 atoms, 72 k-points, bands at 6 k-points): 31 s on 16 vCPUs (AMD EPYC).", "HSE06 single point, 3 runs: from 3.6 min (14 atoms, 72 k-points) to 17 min (28 atoms, 16 k-points, cell with vacuum) on 16 vCPUs (AMD EPYC), summing to 28 min.", "HSE06 single point (56 atoms, 6 k-points, cell with vacuum): 29 min on 32 vCPUs (AMD EPYC).", "Together these used 33 vCPU-hours and 4 s of an H100.", "These runs were for 5 cuts of its faces together."]}}